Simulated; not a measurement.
{"formula": "VMnFe6", "space_group": "Pm-3", "property": "magnetic ground state among collinear orders", "method": {"name": "r²SCAN", "program": "dft", "known_error": "On metals of V to Ni other than oxides and halides in our tests, it told rightly whether a magnet has a net moment or is an antiferromagnet in 82 of 96, made strong magnets' net moments 14% too large on average, and gave moments to 13 of 22 that have no magnetic order. Its competing phases and elements may have used any of our builds. Put on one zero, their energies agreed within 0.13 meV per atom in nine of ten, but about one magnetic run in fifty ended in another state."}, "notes": ["The moments are spins alone, and a site's is that within a sphere whose radius is about 0.4 of its atom's shortest bond.", "Moments that are too large can reverse the polarisation's sign, as they do in iron.", "r²SCAN puts the magnetic metals Cr, Fe and Co too low in energy beside many of their compounds, so one that has been made can seem unstable, most of all where that element is among its competing phases.", "In our tests r²SCAN made most magnetic metals' net moments too large, a few by over half. A weak moment can be several times too large, and even a large one may not be real."], "caution": "Some of these results are doubtful; see the notes after them.", "values": {"magnetic_order": "ferrimagnetic", "kind_of_order_is_decided_in_this_method": true, "net_moment_μB_per_formula_unit": 11.21, "magnetisation_T": 1.34, "site_moments_μB": {"V": -1.53, "Mn": -3.05, "Fe": 2.73}, "spin_polarisation_at_fermi_level_percent": -45, "list_of_orders": [{"order": "the ground state's order (spins opposed in none of the Fe–Fe pairs at 2.31 Å, all of the Fe–Mn pairs at 2.59 Å and all of the Fe–V pairs at 2.59 Å)", "energy_meV_per_magnetic_atom": -40}, {"order": "Mn and Fe opposed to V (spins opposed in none of the Fe–Fe pairs at 2.31 Å, none of the Fe–Mn pairs at 2.59 Å and all of the Fe–V pairs at 2.59 Å) (1.9 μB on V)", "energy_meV_per_magnetic_atom": 0}, {"order": "spins opposed in 1/3 of the Fe–Fe pairs at 2.31 Å, 5/6 of the Fe–Mn pairs at 2.59 Å and 5/6 of the Fe–V pairs at 2.59 Å", "energy_meV_per_magnetic_atom": 133}, {"order": "spins opposed in all of the Fe–Fe pairs at 2.31 Å and half of the Fe–Mn pairs at 2.59 Å (no moment on V)", "energy_meV_per_magnetic_atom": 204}]}, "structure": {"cell": {"a": 4.608}, "sites": [["V", "1a", 0, 0, 0], ["Mn", "1b", 0.5, 0.5, 0.5], ["Fe", "6f", 0.2509, 0, 0.5]], "relaxed_in": "r²SCAN", "starting_structure": "a calculated one from the Alexandria database"}, "ground_state": {"method": "r²SCAN", "program": "dft", "energy_above_hull_meV_per_atom": 118}, "notes_on_the_results": {"notes": ["By their coarse meshes of k-points, the list's energies can be several meV off.", "The polarisation is averaged over about 0.1 eV, and is negative since it favours the minority spin.", "Spins are parallel out to 2.31 Å, and opposed in all of the Fe–Mn pairs at 2.57 Å and in all of the Fe–V pairs at 2.58 Å.", "This is the lowest state found from 21 collinear starts. The list's distances and energies, per V or Mn or Fe atom, are from rougher runs with fewer k-points, on the structure relaxed from parallel spins. With the two compared states relaxed and with the full k-points, this state lies 42 meV per V or Mn or Fe atom below the state that parallel spins led to. Some spins of a parallel start turned over by themselves, so there is no relaxed parallel state to compare with. The list leaves out further states, from +151 up."]}}